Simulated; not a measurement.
{"formula": "Be2PN3", "space_group": "Cmc2_1", "property": "point defect", "of": {"defect": "Si on N's site", "site": ["N", "4a", 0, 0.3509, 0.8554]}, "method": {"name": "HSE06 supercell at one k-point, with the atoms held where r²SCAN left them after a search in PBEsol, and corrected for its size", "program": "VASP 6.6.1, with our DFT code for the band gap and the permittivities, and pydefect 0.10.1 for the correction"}, "notes": ["VASP then ran HSE06 on six of the defect's structures and on the perfect cell, with the atoms held. Those are the states that were stable in r²SCAN or might become so, and the hybrid hasn't tested any other charge. The valence-band top is the perfect cell's highest level, moved by r²SCAN's step from its k-point to the true top, and the gap of 6.3 eV is HSE06's by our DFT code.", "Only the nearest neighbours are listed, so longer bonds may be left out.", "The remaining notes are on the crystal's structure and ground state.", "The gap in r²SCAN is typically 20 to 30% too narrow, by our tests."], "caution": "Some of these results are doubtful; see the notes after them.", "structure": {"cell": {"a": 8.428, "b": 4.873, "c": 4.564}, "sites": [["Be", "8b", 0.1714, 0.1613, 0], ["P", "4a", 0, 0.3236, 0.484], ["N", "4a", 0, 0.3509, 0.8554], ["N", "8b", 0.16, 0.1733, 0.3794]], "relaxed_in": "r²SCAN", "starting_structure": "a calculated one, made by putting other elements into a structure from the Materials Project or the Crystallography Open Database and relaxing it with the learned potential PET-OMat"}, "values": {"host_band_gap_eV": 6.33, "stable_charges": [3, 1, 0, -1], "further_charges_may_be_stable": true, "transition_levels": [{"charges": "+3/+1", "above_valence_band_eV": 2.28, "below_conduction_band_eV": 4.05}, {"charges": "+1/0", "above_valence_band_eV": 2.34, "below_conduction_band_eV": 3.99}, {"charges": "0/-1", "above_valence_band_eV": 3.6, "below_conduction_band_eV": 2.73}]}, "ground_state": {"method": "r²SCAN", "program": "our DFT code", "energy_above_hull_meV_per_atom": 0, "magnetic_order": "none"}, "notes_on_the_results": {"notes": ["Charges from +3 to −1 were calculated, in a supercell of 96 atoms whose images lie 9.7 Å apart. There, at one mean-value k-point, away from Γ, VASP relaxed 17 defect structures with PBEsol, and then, with r²SCAN, the best at each charge that the defect held. A relaxation stops, often at its first step in the second functional, once it is predicted to gain under 4 meV more in the first or 8 meV in the second, and that gain is counted. One that runs out of steps may have up to 50 meV left. The size correction (after Kumagai and Oba) uses a static permittivity of 8.3 to 9.4 by axis. Of two sites it is on the one that is lowest at a charge of −1, by 1.16 eV in PBEsol. Its other charges were started only there, and on another site its levels may differ.", "As the Fermi level rises through the gap, the defect's charge goes from +3 to +1, then 0, then −1. (+3/+1) lies 2.28 eV above the valence-band top and 4.05 eV below the conduction-band bottom. It takes more than one electron at once, but there the charge +2 lies 0.05 eV higher, so near that a negative U isn't shown. (+1/0) lies 2.34 eV above the valence-band top and 3.99 eV below the conduction-band bottom. (0/−1) lies 3.60 eV above the valence-band top and 2.73 eV below the conduction-band bottom.", "Counting from the valence-band top, the study from r²SCAN's energies, in the same gap, has (+3/+1) at 2.33 eV; (+1/0) at 2.45 eV; (0/−1) at 3.76 eV.", "At a charge of −1, it has 2 Be at 1.97 Å and 2 P at 2.01 Å, where N had 2 P at 1.70 Å and 2 Be at 1.84 Å, and lies 0.3 Å off the site. At a charge of 0, with one unpaired electron and 40% of the atoms' spin on one Si, it has 2 Be at 2.03 Å and 2 P at 2.04 Å, where N had 2 P at 1.70 Å and 2 Be at 1.84 Å, and lies 0.3 Å off the site. At a charge of +1, it has 2 Be at 2.05 to 2.19 Å and 2 P at 2.06 to 2.09 Å, where N had 2 P at 1.70 Å and 2 Be at 1.84 Å, and lies 0.3 Å off the site. At a charge of +3, it has 3 N at 1.81 to 2.16 Å, where N had 2 P at 1.70 Å and 2 Be at 1.84 Å (of which 2 Be are now 2.24 to 2.86 Å away and 2 P are now 2.25 to 2.30 Å away), and lies 1.2 Å off the site, and one Be atom has moved 1.5 Å away from the defect's site.", "HSE06 often makes so wide a gap too narrow, by a few tenths of an eV or, in the widest, by over 2 eV, so levels may lie further from one edge or both than is given, and one just inside the true gap may be missed."], "on_the_method": {"known_error": "Only two deep acceptors' levels were checked, which were 0.06 and 0.13 eV deeper than measured."}}, "run_times": {"this_property": ["Our DFT code, r²SCAN single point (12 atoms, 90 k-points): 3 s on 4 vCPUs (AMD EPYC 9R45).", "Our DFT code, HSE06 single point with band energies (12 atoms, 64 k-points, bands at 4 k-points): 15 s on 16 vCPUs (AMD EPYC).", "Our DFT code, r²SCAN single point with band energies (12 atoms, 216 k-points, bands at 4 k-points): 4 s on 4 vCPUs (AMD EPYC 9R45).", "Our DFT code, r²SCAN DFPT Γ-point phonons, permittivity and Born charges with their ground state (12 atoms, 90 k-points, further k-points of its own for the field's response): 14 s on 16 vCPUs (AMD EPYC).", "pydefect, finite-size charge corrections, 27 runs: 2 to 3 s each on 4 vCPUs, summing to 55 s.", "Its runs, timed or not, include those on the perfect crystal, and the semilocal search for the defect's structures."]}}